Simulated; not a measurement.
{"film": "Rh", "face": "Rh(111)", "precursor": "Rh(acac)(cod)", "co_reactants": ["HCOOH"], "abbreviations": {"Hacac": "acetylacetone (enol), C5H8O2", "acac": "acetylacetonate, C5H7O2", "cod": "1,5-cyclooctadiene, C8H12"}, "about": "A calculated cycle of thermal atomic layer deposition (ALD), in growth on one face of the film itself, so it says nothing of nucleation on another material. Its values are calculated, and use a measurement only where they say so. The precursor and the process may never have been tried, and volatility wasn't calculated. * marks an adsorbed species, (g) a gas and (s) a solid. Formulas show which atoms are joined, and no multiple bonds.", "caveat": "In rev-vdW-DF2's tests of this slab with Cl, CO and an adatom, a finer k-mesh than the energies' moved an energy of adsorption by up to 0.01 eV (0.6%), a wider cell (where the site was the same) by 0.04 eV (2.1%), and more held layers by 0.06 eV (3.0%), where the percentages are of those energies' mean size. The clean slab has no moment in rev-vdW-DF2, but r²SCAN+rVV10 has a magnetic state that is 3 meV an atom lower, which isn't used.", "series": ["Thermal ALD on Rh(111) with HCOOH, in which the metal's precursor changes", "Thermal ALD on Rh(111) from Rh(acac)(cod), in which the co-reactant changes", "Thermal ALD from Rh(acac)(cod) and HCOOH, in which the film or its face changes"], "conditions": "Rh(acac)(cod) at 10 Pa for 2 s, then HCOOH at 100 Pa for 10 s, each followed by 5 s in vacuum.", "method": {"slab": "The slab was cut from the crystal at rev-vdW-DF2's lattice (a = 3.811 Å), and is 6.6 Å thick, with its lowest 50% of atoms held.", "dft": "Plane-wave PAW DFT in our DFT code. Each adsorbed fragment and each step was calculated alone on a slab about 11 to 14 Å wide. Learned potentials proposed poses and paths, and rev-vdW-DF2 gave the structures and the adsorbates' harmonic vibrations. r²SCAN+rVV10, optB88-vdW and RPBE are single points on those. optB88-vdW is close kin to rev-vdW-DF2, so their agreement shows little. RPBE has no dispersion, and can leave a molecule unbound on those structures, which acts as a false barrier to its landing, so its kinetics means little for bulky precursors.", "network": "The steps were listed by rule: the loss of each ligand, the scissions of small fragments, chosen transfers of H and of ligands, and the ways to volatile products. A step outside that list may be faster. A metal complex or silane that any of our cycles doses is taken only in the pose in which it lands, even where a step makes it on the face. Some have a form that is lower by 0.2 to about 2 eV, so such a step can be far too slow. A larger ligand breaks down only by the one or two routes that a rough search with the learned potential PET-MAD found easiest, and takes H in one order. That choice matters: for one Ru precursor, adding other cycles' carbon fragments cut the growth 7 to 600 times, and the precursor's own deposition thousands of times.", "rates": "Harmonic transition-state theory, on the adsorbates' own modes less a saddle's lowest, with those under 50 cm⁻¹ raised to that, and ideal gases with their full entropy. There's no tunnelling, and equivalent paths count once. Diffusion and a molecule's landing in its adsorbed state are assumed to have no barrier. An atom joins or leaves a solid, with no barrier, as a bare adatom. On a flat face a lone one usually lies well above the solid, so the last ligand may leave more easily at a real step or island. A metal atom can also do so with one of the face's O, as at a kink, and in a further run with one halogen. Either can give etching, which may or may not be real. Where DFT's layers of a compound film's own elements, or of Al or Zn, gather into islands, atoms also pass straight between those and the solids, which can speed etching as well as growth, though a step's values are a lone adatom's. Other atoms first have to leave theirs.", "simulation": "Our own mean-field rate equations, with 15 sites a nm² and nothing fitted to measurements, ran from the clean face for up to 100 cycles. Residues can go on building up for thousands, so even a growth that isn't marked as still changing may later fall, or stop. By-products never return, one with a metal, Si or B but no C or H leaves no faster than its vapour pressure in that functional allows (where it isn't also a reactant, and the calculated solids and 100 Pa of O2 can make it up; RPBE's is often many powers of ten above the others', and can give false etching), and the face keeps its structure. In a cycle, residues stay on top and block the face, and a solid that their chemical potentials favour is only noted. The precursor was also run by itself, on the steps that all its cycles on this face share, and once more with its metal's carbides, nitrides, oxides and phosphides free to grow and one atomic layer of the film within reach. Any carbon of its own can also become graphite, with no barrier, in a third such run, and in no other. In those three its own O, and its N except on a nitride, are crowded as its other fragments are. No other solid has a surface of its own, so the model can miss the growth of an oxide that ends a real window. The cycles ended sooner only where they repeated exactly, or were very slow to integrate. Any others are marked as still changing if their deposit varied by over 5% plus 0.005 atoms a nm² in the last 30, unless they swing. A swing's mean can depend on the time steps. Bare foreign adatoms that are under 1e-20 a site name no solid, unless the face also holds islands of them, or bare carbon chains.", "crowding": "A fragment's binding weakens as in DFT's layers of it, or of one with the same two or more atoms other than H, and steeply beyond the densest, which a small cell can make too sharp for a large ligand. Any other, and NH3, is raised by the layer's spreading pressure times its van der Waals footprint, and if it's volatile by at most its binding. Any attraction in DFT's layers is left out, unless single atoms gather into islands. A gas with a calculated vapour pressure counts as volatile above 1e-4 Pa, a sharp switch that can itself start or stop the growth. Only this cycle's own layers lend their curves, so another cycle on this face may crowd the same fragment differently. A molecule that may lie on top of the layer takes almost no room, so one that evaporates slowly can pile up past a layer. A metal complex's saddle is raised as its reactants are, and any other by the mean of its two sides. There are no hydrogen bonds between unlike species, so NH3 and H2O are hindered too much. In 5678 of our rev-vdW-DF2 calculations of a fragment or a saddle in a layer of another, made after this rule was chosen, the mean rise was 0.52 eV, and 0.80 eV by this rule, whose mean error was 0.50 eV (77% of the rises' mean size). 40% of those layers were of O, CO, Cl or F, and 75% on pure metals. A full layer can jam, since a step's products need their whole size in it, which can give a false lack of growth. Growth can be very sensitive to those sizes: making one residue 7% smaller cut one cycle's a hundredfold, and giving fragments that differ only in H their own sizes, in place of one, moved some onsets by over 200 K, in several functionals alike. The model also assumes that H crowds only H, that bare metal atoms crowd only each other, that a co-reactant's own O, N, halogen, Si, B, Al or Zn species crowd only each other (but for O beside a halide or oxide precursor), and that all the rest crowd each other. In DFT's layers those groups do crowd each other. The assumption stands in for a real layer's defects and for reactions on top of it, so the groups' amounts can add up to more than a real face holds. One further run has a single group. Where a layer was calculated in two cells, and its lone fragment binds more strongly in the wider one than in the narrower, that gain counts as part of the crowding here, also for the fragments that take its curve, and so isn't in the printed steps."}, "checks_against_measurements": ["This model missed our pass mark against published processes (70% of each outcome right, and temperatures within 50 K, better than guessing their median and 75% in order). So did an earlier version, whose cases guided its changes. It ran at its own doses, on flat faces, and is fitted to no case, but wasn't built blind to any. Growth counted, self-limited or not, at any temperature that the paper tried, unless one foreign solid stayed favoured. The figures are rev-vdW-DF2's. Its new cases are too few for a pass. Of 6 processes that grew the metal, it grew it in 3, but all of those are just old cases with one more dose. In 6 that grew an oxide or a nitride, it grew no metal, but nothing else either. For 7 precursors, its temperatures of decomposition were a mean 219 K from the published ones (42% of the absolute temperature; +162 K with its sign), or 120 K (23%; +40 K) if their carbon can become graphite, against 85 K for guessing their median. Many of the published ones are only upper bounds, and one is disputed. On the old cases, which are no test of the changes, it grew the metal in 19 of the 24 that did (RPBE in 4, and rev-vdW-DF2 in 2 if every adsorbate crowds every other), and wrongly in 3 of the 11 that didn't. It was off by 78 K (16%; +58 K) in 18 lowest reported temperatures of growth, against 47 K for guessing, and by 267 K (50%; +255 K) in 8 of decomposition, or 126 K (24%; +37 K) with graphite, against 86 K. Temperatures outside 50 to 650 °C count as those ends, and without graphite 9 of the 15 precursors didn't decompose below 650 °C. Most of the processes that grew the metal burn the ligands of Ru, Rh or Ir, and none confirms the model's growth from a chloride, or of a silicide or an aluminide.", "Against the tabulated enthalpies of 26 whole reactions of 12 precursors (halides, carbonyls and RuO₄), for each molecule of precursor, the mean absolute error was 1.57 eV (47% of the mean size) in rev-vdW-DF2, 1.59 (47%) in r²SCAN+rVV10, 1.94 (57%) in optB88-vdW and 1.76 (52%) in RPBE. Every one was too far uphill in every method, so the methods' spread doesn't show this error. VASP repeated three of them in all but RPBE, and was a further 0.05 to 0.36 eV uphill (2% to 13% of the error). In rev-vdW-DF2, 93 differences between them of over 0.3 eV (5.1 on average) were 15% off, and 95% had the right sign. So rev-vdW-DF2 missed our pass mark (0.5 eV and 15%). For 3 that burn two precursors' ligands, the mean absolute error was 5.53 eV (8.9% of the mean size) in rev-vdW-DF2, 4.46 (7.1%) in r²SCAN+rVV10, 5.67 (9.1%) in optB88-vdW and 4.88 (7.8%) in RPBE. So rev-vdW-DF2 missed our pass mark (the same).", "Against 15 barriers of small molecules on Ru, Rh, Ir and NiAl, derived from measurements (three are those of functionals that match molecular beams, one of them RPBE), the mean absolute error was 0.41 eV (46% of the mean size) in rev-vdW-DF2, 0.50 (55%) in r²SCAN+rVV10, 0.35 (39%) in optB88-vdW and 0.16 (18%) in RPBE. On average rev-vdW-DF2 put the 7 from the gas 0.56 eV (77%) too low, the 5 splittings on the surface 0.29 eV (31%) too low and the 3 recombinations 0.28 eV (22%) too high. In rev-vdW-DF2, 29 differences between them of over 0.2 eV (0.87 on average) were 58% off, and 86% had the right sign. So rev-vdW-DF2 missed our pass mark (0.2 eV and 25%, with differences under 50% off and 85% right in sign). RPBE met it. Trends between faces are barely tested. No measured case had a halogen, a precursor or a large ligand, or was on Mo or a silicide.", "Against 9 binding energies of H, O and small molecules on Ru, Rh and Ir, derived from measurements, the mean absolute error was 0.33 eV (29% of the mean size) in rev-vdW-DF2, 0.49 (43%) in r²SCAN+rVV10, 0.33 (29%) in optB88-vdW and 0.29 (25%) in RPBE. In rev-vdW-DF2, all of them were too strong. RPBE's error is mostly that of NH₃ and two alkanes, which it binds too weakly or not at all. In rev-vdW-DF2, 7 differences between them of over 0.2 eV (0.61 on average) were 25% off, and 100% had the right sign. So rev-vdW-DF2 missed our pass mark (0.2 eV and 25%, with differences under 50% off and 85% right in sign). Trends between faces are barely tested. No measured case had a halogen, a precursor or a large ligand, or was on Mo or a compound."], "this_network": {"fragments": 86, "steps": {"with a saddle": 119, "with an estimated top": 3}, "layers": 13}, "how_steps_are_given": "Each functional's list is the reaction energy and the barrier (electronic, in eV), and log10 of the rate constant per second at 200, 300 and 400 °C. All are for the bare face, and count from reactants that lie apart, so crowding changes them. A rate is the constant times each reactant's coverage, and a landing's is for one site at its dose's pressure. The bonds and the prefactor are rev-vdW-DF2's, and the prefactor goes with the electronic barrier at 300 °C. The lists of fastest steps rank only scissions, chosen transfers and desorption, and not additions or most other reverse steps, which may be faster.", "cycle": {"simulation": "rev-vdW-DF2's at 425 °C", "outcome": "self-limited growth, with solid C favoured", "its last cycle's balance for each Rh atom, to two figures, without traces but with side reactions, which an endless supply of gas can make huge": "Rh(acac)(cod)(g) + 780000 HCOOH(g) → Rh(s) + 770000 CO2(g) + 11000 CO(g) + 770000 H2(g) + 11000 H2O(g)", "route": "One closed route along that cycle's net flows, for one unit of Rh. Others run beside it, so its net reaction needn't be the balance.", "net": {"reaction": "Rh(acac)(cod)(g) + 11 HCOOH(g) → Rh(s) + 24 CO(g) + 41/2 H2(g)", "electronic energy, and free energy at 200, 300 and 400 °C with each gas at 1 bar, in eV": {"rev-vdW-DF2": [30.85, 3.7, -0.83, -5.39], "r²SCAN+rVV10": [33.75, 6.6, 2.07, -2.5], "optB88-vdW": [28.86, 1.72, -2.82, -7.38], "RPBE": [26.08, -1.07, -5.6, -10.16]}, "agreement": "The functionals disagree on the sign at 300 °C, where they differ by up to 7.67 eV, or 271% of its mean size.", "by_other_methods": {"about": "Enthalpy at 298 K, partly from measurement. The gases and the solid's free atoms are in each method, in Gaussians, with rev-vdW-DF2's vibrations. The atoms condense by their elements' measured enthalpies of sublimation (CRC Handbook, 2000), and a compound forms from its elements in rev-vdW-DF2. It has no spin–orbit coupling, whose lowering of a heavy atom would put deposition further downhill. No rate or simulation uses it. Against the tabulated enthalpies of 12 reductions of gaseous halides and oxides by H₂, the mean absolute error was 0.46 eV (20% of the mean size) in ωB97M-V, 0.55 (23%) in ωB97M(2) and 0.35 (15%) in CCSD(T). So ωB97M-V missed our pass mark (0.5 eV and 15%). On the 26 reactions by which the slabs' methods were checked, the mean absolute error was 0.72 eV (21% of the mean size) in ωB97M-V, 0.85 (25%) in ωB97M(2) and 0.32 (9.4%) in CCSD(T). On the 3 that burn ligands, the mean absolute error was 1.68 eV (2.7% of the mean size) in ωB97M-V, 1.68 (2.7%) in ωB97M(2) and 0.32 (2.1%) in CCSD(T) (on the 1 that gave a value). No scored case had Rh or Ir.", "enthalpy_at_25_°C_eV": {"CCSD(T)": 17.93, "ωB97M-V": 19.44, "ωB97M(2)": 19.09}}}, "doses": [{"dose": "Rh(acac)(cod)", "sum": "Rh(acac)(cod)(g) → Rh(s) + CCHCHCHC* + 3/2 CCHCHC* + 2 CO(g) + 13/2 H2(g)", "steps": [{"step": "Rh(acac)(cod)(g) → Rh(acac)(cod)*", "rev-vdW-DF2": [-2.69, 0.0, 3.7, 3.6, 3.6], "r²SCAN+rVV10": [-3.38, 0.0, 3.7, 3.6, 3.6], "optB88-vdW": [-2.74, 0.0, 3.7, 3.6, 3.6], "RPBE": [0.5, 0.5, -8.7, -7.8, -7.1]}, {"step": "Rh(acac)(cod)* → Rh(cod)* + acac*", "rev-vdW-DF2": [0.01, 0.35, 10.0, 10.7, 11.2], "r²SCAN+rVV10": [0.12, 0.48, 8.7, 9.6, 10.3], "optB88-vdW": [0.04, 0.36, 9.9, 10.6, 11.1], "RPBE": [-0.37, 0.08, 12.9, 13.1, 13.1], "bonds_at_the_saddle": "Rh–O 3.06 Å", "log10_prefactor": 13.8}, {"step": "Rh(cod)* → Rh(cyclo[CH2CH2CHCHCH2CHCHCH])* + H*", "rev-vdW-DF2": [0.12, 0.98, 3.3, 4.9, 6.0], "r²SCAN+rVV10": [0.09, 0.9, 4.1, 5.5, 6.6], "optB88-vdW": [0.18, 1.06, 2.4, 4.2, 5.4], "RPBE": [0.2, 1.36, -0.8, 1.5, 3.2], "bonds_at_the_saddle": "C–H 1.18 Å", "log10_prefactor": 13.5}, {"step": "Rh(cyclo[CH2CH2CHCHCH2CHCHCH])* → Rh* + cyclo[CH2CH2CHCHCH2CHCHCH]*", "note": "Its top is the highest of several saddles.", "rev-vdW-DF2": [0.19, 1.14, 1.4, 3.3, 4.5], "r²SCAN+rVV10": [-0.02, 1.01, 2.8, 4.4, 5.5], "optB88-vdW": [0.3, 1.21, 0.6, 2.6, 4.0], "RPBE": [1.02, 1.96, -7.3, -4.0, -1.6], "bonds_at_the_saddle": "Rh–C 2.02 Å", "log10_prefactor": 13.3}, {"step": "cyclo[CH2CH2CHCHCH2CHCHCH]* → cyclo[CH2CHCHCHCH2CHCHCH]* + H*", "rev-vdW-DF2": [-0.43, 0.4, 9.9, 10.5, 10.9], "r²SCAN+rVV10": [-0.5, 0.38, 10.1, 10.6, 11.0], "optB88-vdW": [-0.34, 0.5, 8.9, 9.6, 10.2], "RPBE": [-0.25, 0.55, 8.4, 9.2, 9.8], "bonds_at_the_saddle": "C–H 1.48 Å", "log10_prefactor": 14.0}, {"step": "cyclo[CH2CHCHCHCH2CHCHCH]* → cyclo[CCHCH2CHCHCHCH2CH]* + H*", "rev-vdW-DF2": [0.06, 0.55, 8.6, 9.4, 10.0], "r²SCAN+rVV10": [0.03, 0.55, 8.5, 9.3, 9.9], "optB88-vdW": [0.13, 0.62, 7.8, 8.7, 9.4], "RPBE": [0.11, 0.61, 7.9, 8.8, 9.5], "bonds_at_the_saddle": "C–H 1.62 Å", "log10_prefactor": 14.2}, {"step": "cyclo[CCHCH2CHCHCHCH2CH]* → cyclo[CCCH2CHCHCHCH2CH]* + H*", "rev-vdW-DF2": [-0.12, 0.45, 9.4, 10.1, 10.5], "r²SCAN+rVV10": [-0.14, 0.46, 9.3, 10.0, 10.4], "optB88-vdW": [-0.06, 0.51, 8.8, 9.5, 10.1], "RPBE": [-0.08, 0.5, 8.9, 9.6, 10.1], "bonds_at_the_saddle": "C–H 1.57 Å", "log10_prefactor": 14.0}, {"step": "cyclo[CCCH2CHCHCHCH2CH]* → cyclo[CCCH2CHCHCCH2CH]* + H*", "rev-vdW-DF2": [-0.08, 0.58, 8.2, 9.0, 9.6], "r²SCAN+rVV10": [-0.11, 0.59, 8.0, 8.9, 9.5], "optB88-vdW": [0.08, 0.73, 6.6, 7.7, 8.5], "RPBE": [0.13, 0.79, 6.0, 7.2, 8.1], "bonds_at_the_saddle": "C–H 1.52 Å", "log10_prefactor": 14.1}, {"step": "cyclo[CCCH2CHCHCCH2CH]* → cyclo[CCCH2CHCHCCHCH]* + H*", "rev-vdW-DF2": [-0.29, 0.53, 9.0, 9.7, 10.3], "r²SCAN+rVV10": [-0.36, 0.49, 9.4, 10.1, 10.6], "optB88-vdW": [-0.18, 0.66, 7.6, 8.6, 9.3], "RPBE": [-0.19, 0.64, 7.9, 8.8, 9.5], "bonds_at_the_saddle": "C–H 1.49 Å", "log10_prefactor": 14.4}, {"step": "cyclo[CCCH2CHCHCCHCH]* → cyclo[CCCHCHCCHCHCH]* + H*", "rev-vdW-DF2": [-0.32, 0.69, 7.0, 8.1, 8.8], "r²SCAN+rVV10": [-0.42, 0.64, 7.4, 8.4, 9.2], "optB88-vdW": [-0.28, 0.76, 6.1, 7.4, 8.3], "RPBE": [-0.28, 0.75, 6.2, 7.5, 8.3], "bonds_at_the_saddle": "C–H 1.48 Å", "log10_prefactor": 14.1}, {"step": "cyclo[CCCHCHCCHCHCH]* → CCHCHCHCCHCHC*", "rev-vdW-DF2": [-0.56, 0.98, 3.1, 4.8, 6.1], "r²SCAN+rVV10": [-0.74, 0.96, 3.2, 4.9, 6.2], "optB88-vdW": [-0.52, 1.02, 2.5, 4.4, 5.7], "RPBE": [-0.53, 1.0, 2.8, 4.6, 5.9], "bonds_at_the_saddle": "C–C 1.95 Å", "log10_prefactor": 13.4}, {"step": "acac* → CH3C(O)CHC(CH2)O* + H*", "rev-vdW-DF2": [-0.29, 0.39, 10.5, 11.1, 11.4], "r²SCAN+rVV10": [-0.41, 0.32, 11.2, 11.6, 11.9], "optB88-vdW": [-0.25, 0.46, 9.8, 10.4, 10.9], "RPBE": [-0.26, 0.43, 10.1, 10.7, 11.2], "bonds_at_the_saddle": "C–H 1.42 Å", "log10_prefactor": 14.5}, {"step": "CH3C(O)CHC(CH2)O* → CH2C(O)CHC(CH2)O* + H*", "rev-vdW-DF2": [-0.4, 0.26, 10.7, 10.9, 11.1], "r²SCAN+rVV10": [-0.52, 0.2, 11.3, 11.4, 11.6], "optB88-vdW": [-0.29, 0.39, 9.3, 9.8, 10.2], "RPBE": [-0.12, 0.52, 7.9, 8.7, 9.2], "bonds_at_the_saddle": "C–H 1.44 Å", "log10_prefactor": 13.2}, {"step": "CH2C(O)CHC(CH2)O* → CH2C(O)CHC(CH)O* + H*", "rev-vdW-DF2": [0.54, 1.13, 3.2, 5.1, 6.4], "r²SCAN+rVV10": [0.63, 1.24, 2.0, 4.1, 5.5], "optB88-vdW": [0.62, 1.2, 2.4, 4.4, 5.8], "RPBE": [0.38, 0.99, 4.7, 6.3, 7.4], "bonds_at_the_saddle": "C–H 1.58 Å", "log10_prefactor": 15.0}, {"step": "CH2C(O)CHC(CH)O* → CH2C(O)CHCO* + CH*", "rev-vdW-DF2": [-0.68, 0.52, 7.8, 8.7, 9.4], "r²SCAN+rVV10": [-0.86, 0.52, 7.8, 8.7, 9.4], "optB88-vdW": [-0.59, 0.6, 7.0, 8.1, 8.8], "RPBE": [-0.45, 0.65, 6.4, 7.6, 8.4], "bonds_at_the_saddle": "C–C 1.82 Å", "log10_prefactor": 13.3}, {"step": "CCHCHCHCCHCHC* → CCHCHCHC* + CHCHC*", "rev-vdW-DF2": [0.22, 1.32, 0.3, 2.7, 4.4], "r²SCAN+rVV10": [0.16, 1.37, -0.3, 2.2, 4.0], "optB88-vdW": [0.2, 1.28, 0.7, 3.0, 4.7], "RPBE": [0.06, 1.23, 1.3, 3.5, 5.1], "bonds_at_the_saddle": "C–C 2.01 Å", "log10_prefactor": 14.3}, {"step": "CH2C(O)CHCO* → CH2C(CH)O* + CO*", "rev-vdW-DF2": [-0.26, 0.82, 5.4, 6.9, 7.9], "r²SCAN+rVV10": [-0.28, 0.91, 4.4, 6.1, 7.3], "optB88-vdW": [-0.23, 0.81, 5.5, 7.0, 8.0], "RPBE": [-0.44, 0.6, 7.7, 8.8, 9.6], "bonds_at_the_saddle": "C–C 1.83 Å", "log10_prefactor": 14.1}, {"step": "CH2C(CH)O* → CH2C(C)O* + H*", "rev-vdW-DF2": [-0.1, 0.45, 10.3, 10.9, 11.4], "r²SCAN+rVV10": [-0.17, 0.56, 9.1, 10.0, 10.6], "optB88-vdW": [-0.02, 0.47, 10.1, 10.8, 11.3], "RPBE": [-0.04, 0.23, 12.6, 12.9, 13.1], "bonds_at_the_saddle": "C–H 1.55 Å", "log10_prefactor": 14.9}, {"step": "CH2C(C)O* → CH2CO* + C*", "rev-vdW-DF2": [-0.29, 0.55, 8.4, 9.3, 10.0], "r²SCAN+rVV10": [-0.39, 0.65, 7.3, 8.5, 9.3], "optB88-vdW": [-0.27, 0.54, 8.5, 9.4, 10.1], "RPBE": [-0.27, 0.39, 10.1, 10.8, 11.2], "bonds_at_the_saddle": "C–C 1.99 Å", "log10_prefactor": 14.2}, {"step": "CH2CO* → CHCO* + H*", "rev-vdW-DF2": [-0.17, 0.5, 9.6, 10.3, 10.8], "r²SCAN+rVV10": [-0.14, 0.56, 8.9, 9.7, 10.3], "optB88-vdW": [-0.12, 0.55, 9.0, 9.8, 10.4], "RPBE": [-0.26, 0.4, 10.6, 11.2, 11.6], "bonds_at_the_saddle": "C–H 1.54 Å", "log10_prefactor": 14.7}, {"step": "CHCO* → CO* + CH*", "rev-vdW-DF2": [-1.19, 0.24, 11.0, 11.4, 11.7], "r²SCAN+rVV10": [-1.33, 0.2, 11.4, 11.8, 12.0], "optB88-vdW": [-1.13, 0.32, 10.1, 10.7, 11.0], "RPBE": [-1.11, 0.31, 10.2, 10.8, 11.1], "bonds_at_the_saddle": "C–C 1.59 Å", "log10_prefactor": 13.5}, {"step": "CO* → CO(g)", "times": "2", "rev-vdW-DF2": [2.1, 2.1, -5.7, -1.9, 0.7], "r²SCAN+rVV10": [2.3, 2.3, -7.8, -3.7, -0.8], "optB88-vdW": [2.0, 2.0, -4.6, -1.0, 1.5], "RPBE": [1.58, 1.58, -0.2, 2.7, 4.6], "log10_prefactor": 16.6}, {"step": "2 CH* → C2H2*", "times": "1/2", "rev-vdW-DF2": [0.46, 1.14, 0.6, 2.8, 4.3], "r²SCAN+rVV10": [0.57, 1.21, -0.1, 2.1, 3.7], "optB88-vdW": [0.4, 1.13, 0.7, 2.9, 4.4], "RPBE": [0.4, 1.13, 0.8, 2.9, 4.4], "bonds_at_the_saddle": "C–C 2.31 Å", "log10_prefactor": 12.8}, {"step": "C2H2* → CHC* + H*", "times": "1/2", "rev-vdW-DF2": [0.27, 0.97, 4.6, 6.2, 7.3], "r²SCAN+rVV10": [0.17, 0.93, 5.1, 6.6, 7.7], "optB88-vdW": [0.4, 1.09, 3.3, 5.1, 6.4], "RPBE": [0.39, 1.09, 3.3, 5.1, 6.4], "bonds_at_the_saddle": "C–H 1.61 Å", "log10_prefactor": 14.7}, {"step": "CHC* + CH* → CHCHC*", "times": "1/2", "rev-vdW-DF2": [0.07, 1.21, 0.1, 2.3, 3.9], "r²SCAN+rVV10": [0.16, 1.35, -1.4, 1.2, 2.9], "optB88-vdW": [0.0, 1.17, 0.5, 2.7, 4.2], "RPBE": [0.01, 1.19, 0.3, 2.5, 4.1], "bonds_at_the_saddle": "C–C 2.00 Å", "log10_prefactor": 13.0}, {"step": "CHCHC* + CH* → CHCHCHC*", "times": "1/2", "rev-vdW-DF2": [0.0, 0.92, 3.0, 4.7, 5.9], "r²SCAN+rVV10": [0.09, 1.05, 1.6, 3.6, 5.0], "optB88-vdW": [0.0, 0.94, 2.7, 4.5, 5.7], "RPBE": [0.01, 0.95, 2.7, 4.5, 5.7], "bonds_at_the_saddle": "C–C 1.94 Å", "log10_prefactor": 12.8}, {"step": "CHCHCHC* → CCHCHC* + H*", "times": "1/2", "rev-vdW-DF2": [-0.25, 0.33, 10.8, 11.2, 11.5], "r²SCAN+rVV10": [-0.31, 0.3, 11.0, 11.4, 11.7], "optB88-vdW": [-0.21, 0.38, 10.2, 10.7, 11.1], "RPBE": [-0.23, 0.36, 10.4, 10.9, 11.3], "bonds_at_the_saddle": "C–H 1.57 Å", "log10_prefactor": 14.1}, {"step": "CHCHC* + C* → CCHCHC*", "rev-vdW-DF2": [-0.54, 0.99, 2.3, 4.2, 5.5], "r²SCAN+rVV10": [-0.39, 1.15, 0.7, 2.8, 4.3], "optB88-vdW": [-0.56, 1.0, 2.2, 4.1, 5.4], "RPBE": [-0.59, 0.99, 2.4, 4.2, 5.5], "bonds_at_the_saddle": "C–C 2.08 Å", "log10_prefactor": 12.9}, {"step": "2 H* → H2*, with no saddle by assumption", "times": "13/2", "note": "Many starts of H2* fell apart as they relaxed on the learned potential PET-MAD, so the simulation lets it split and rejoin with no saddle, beside any path that has one. DFT didn't test that.", "reaction_energy_eV": {"rev-vdW-DF2": 0.57, "r²SCAN+rVV10": 0.62, "optB88-vdW": 0.53, "RPBE": 0.53}}, {"step": "H2* → H2(g)", "times": "13/2", "rev-vdW-DF2": [0.47, 0.47, 9.4, 10.2, 10.7], "r²SCAN+rVV10": [0.65, 0.65, 7.4, 8.6, 9.3], "optB88-vdW": [0.39, 0.39, 10.3, 10.9, 11.3], "RPBE": [0.22, 0.22, 12.0, 12.3, 12.6], "log10_prefactor": 14.3}, {"step": "Rh* → Rh(s)", "reaction_energy_eV": {"rev-vdW-DF2": -1.55, "r²SCAN+rVV10": -1.62, "optB88-vdW": -1.47, "RPBE": -1.36}}]}, {"dose": "HCOOH", "sum": "CCHCHCHC* + 3/2 CCHCHC* + 11 HCOOH(g) → 22 CO(g) + 14 H2(g)", "steps": [{"step": "CCHCHCHC* → CHCHCHC* + C*", "rev-vdW-DF2": [0.58, 1.68, -4.7, -1.6, 0.5], "r²SCAN+rVV10": [0.44, 1.68, -4.7, -1.7, 0.5], "optB88-vdW": [0.71, 1.69, -4.8, -1.8, 0.4], "RPBE": [0.76, 1.72, -5.2, -2.0, 0.2], "bonds_at_the_saddle": "C–C 2.31 Å", "log10_prefactor": 13.1}, {"step": "CHCHCHC* → CHCHC* + CH*", "rev-vdW-DF2": [0.0, 0.92, 3.6, 5.3, 6.4], "r²SCAN+rVV10": [-0.09, 0.96, 3.2, 4.9, 6.1], "optB88-vdW": [0.0, 0.94, 3.4, 5.1, 6.3], "RPBE": [-0.01, 0.94, 3.5, 5.1, 6.3], "bonds_at_the_saddle": "C–C 1.94 Å", "log10_prefactor": 13.4}, {"step": "CCHCHC* → CHCHC* + C*", "times": "3/2", "rev-vdW-DF2": [0.54, 1.53, -2.7, 0.0, 2.0], "r²SCAN+rVV10": [0.39, 1.54, -2.8, 0.0, 1.9], "optB88-vdW": [0.56, 1.56, -3.1, -0.3, 1.7], "RPBE": [0.59, 1.58, -3.3, -0.4, 1.6], "bonds_at_the_saddle": "C–C 2.08 Å", "log10_prefactor": 13.5}, {"step": "HCOOH(g) → HCOOH*", "times": "11", "rev-vdW-DF2": [-0.74, 0.0, 5.1, 5.0, 5.0], "r²SCAN+rVV10": [-0.93, 0.0, 5.1, 5.0, 5.0], "optB88-vdW": [-0.77, 0.0, 5.1, 5.0, 5.0], "RPBE": [-0.09, 0.0, 2.2, 2.2, 2.2]}, {"step": "CHCHC* → CHC* + CH*", "times": "5/2", "rev-vdW-DF2": [-0.07, 1.14, 2.0, 4.1, 5.5], "r²SCAN+rVV10": [-0.16, 1.19, 1.5, 3.6, 5.1], "optB88-vdW": [0.0, 1.17, 1.7, 3.8, 5.2], "RPBE": [-0.01, 1.18, 1.6, 3.7, 5.2], "bonds_at_the_saddle": "C–C 2.00 Å", "log10_prefactor": 14.1}, {"step": "HCOOH* → HCOO* + H*", "times": "11", "rev-vdW-DF2": [-0.62, 0.4, 10.5, 11.0, 11.3], "r²SCAN+rVV10": [-0.79, 0.4, 10.6, 11.0, 11.3], "optB88-vdW": [-0.61, 0.41, 10.4, 10.9, 11.2], "RPBE": [-0.42, 0.46, 9.9, 10.4, 10.9], "bonds_at_the_saddle": "O–H 1.58 Å", "log10_prefactor": 14.5}, {"step": "HCOO* → HCO* + O*", "times": "11", "rev-vdW-DF2": [0.29, 1.15, 0.7, 2.8, 4.2], "r²SCAN+rVV10": [0.28, 1.17, 0.5, 2.6, 4.1], "optB88-vdW": [0.36, 1.21, 0.2, 2.3, 3.8], "RPBE": [0.52, 1.4, -1.9, 0.6, 2.4], "bonds_at_the_saddle": "C–O 1.78 Å", "log10_prefactor": 12.9}, {"step": "C* + O* → CO*", "times": "5/2", "rev-vdW-DF2": [-0.96, 1.84, -6.1, -2.7, -0.3], "r²SCAN+rVV10": [-0.79, 2.03, -8.2, -4.4, -1.8], "optB88-vdW": [-1.0, 1.84, -6.1, -2.7, -0.3], "RPBE": [-1.24, 1.8, -5.7, -2.4, 0.0], "bonds_at_the_saddle": "C–O 1.86 Å", "log10_prefactor": 13.5}, {"step": "CHC* + H* → C2H2*", "times": "5/2", "rev-vdW-DF2": [-0.27, 0.7, 6.0, 7.3, 8.3], "r²SCAN+rVV10": [-0.17, 0.75, 5.4, 6.8, 7.8], "optB88-vdW": [-0.4, 0.7, 6.0, 7.3, 8.3], "RPBE": [-0.39, 0.7, 6.0, 7.3, 8.2], "bonds_at_the_saddle": "C–H 1.61 Å", "log10_prefactor": 13.5}, {"step": "C2H2* → 2 CH*", "times": "5/2", "rev-vdW-DF2": [-0.46, 0.68, 6.0, 7.1, 8.0], "r²SCAN+rVV10": [-0.57, 0.65, 6.3, 7.4, 8.2], "optB88-vdW": [-0.4, 0.73, 5.4, 6.7, 7.6], "RPBE": [-0.4, 0.72, 5.5, 6.8, 7.7], "bonds_at_the_saddle": "C–C 2.31 Å", "log10_prefactor": 13.1}, {"step": "CH* + O* → HCO*", "times": "17/2", "rev-vdW-DF2": [0.4, 1.68, -4.6, -1.5, 0.7], "r²SCAN+rVV10": [0.52, 1.84, -6.3, -2.9, -0.4], "optB88-vdW": [0.36, 1.69, -4.6, -1.5, 0.7], "RPBE": [0.28, 1.66, -4.4, -1.3, 0.9], "bonds_at_the_saddle": "C–O 1.81 Å", "log10_prefactor": 13.3}, {"step": "HCO* → CO* + H*", "times": "39/2", "rev-vdW-DF2": [-1.08, 0.34, 10.3, 10.8, 11.2], "r²SCAN+rVV10": [-1.15, 0.31, 10.7, 11.2, 11.5], "optB88-vdW": [-1.01, 0.39, 9.8, 10.4, 10.9], "RPBE": [-1.15, 0.35, 10.2, 10.8, 11.2], "bonds_at_the_saddle": "C–H 1.19 Å", "log10_prefactor": 13.9}, {"step": "CO* → CO(g)", "times": "22", "values": "as above"}, {"step": "2 H* → H2*", "times": "14", "rev-vdW-DF2": [0.57, 0.59, 7.6, 8.9, 9.8], "r²SCAN+rVV10": [0.62, 0.63, 7.1, 8.5, 9.4], "optB88-vdW": [0.53, 0.57, 8.1, 9.3, 10.1], "RPBE": [0.53, 0.55, 8.1, 9.3, 10.1], "bonds_at_the_saddle": "H–H 1.17 Å", "log10_prefactor": 14.1}, {"step": "H2* → H2(g)", "times": "14", "values": "as above"}]}]}, "competing_reactions": {"fastest_steps_of_each_reactant_and_ligand": {"Rh(acac)(cod)*": [{"step": "Rh(acac)(cod)* → Rh(cod)* + acac*", "values": "as above"}, {"step": "Rh(acac)(cod)* → Rh(CH3C(O)CHC(CH2)O)(cod)* + H*", "rev-vdW-DF2": [-0.3, 0.44, 9.5, 10.1, 10.5], "r²SCAN+rVV10": [-0.43, 0.38, 10.1, 10.6, 11.0], "optB88-vdW": [-0.22, 0.55, 8.4, 9.2, 9.8], "RPBE": [-0.17, 0.55, 8.3, 9.1, 9.7], "bonds_at_the_saddle": "C–H 1.40 Å", "log10_prefactor": 14.0}, {"step": "Rh(acac)(cod)* → Rh(cyclo[CH2CH2CHCHCH2CHCHCH])(acac)* + H*", "rev-vdW-DF2": [-0.28, 0.74, 6.5, 7.6, 8.4], "r²SCAN+rVV10": [-0.43, 0.71, 6.8, 7.8, 8.6], "optB88-vdW": [-0.13, 0.89, 4.9, 6.2, 7.2], "RPBE": [0.23, 1.06, 3.1, 4.8, 6.0], "bonds_at_the_saddle": "C–H 1.54 Å", "log10_prefactor": 14.1}, {"step": "Rh(acac)(cod)* → Rh(acac)(cod)(g)", "rev-vdW-DF2": [2.69, 2.69, -8.6, -3.6, -0.1], "r²SCAN+rVV10": [3.38, 3.38, -16.0, -9.6, -5.2], "optB88-vdW": [2.74, 2.74, -9.2, -4.1, -0.5], "RPBE": [-0.5, 0.0, 13.0, 13.1, 13.1], "log10_prefactor": 20.0}], "HCOOH*": [{"step": "acac* + HCOOH* → Hacac* + HCOO*", "rev-vdW-DF2": [-0.51, 0.05, 12.4, 12.3, 12.3], "r²SCAN+rVV10": [-0.61, 0.02, 12.7, 12.6, 12.5], "optB88-vdW": [-0.51, 0.03, 12.5, 12.5, 12.4], "RPBE": [-0.36, 0.27, 10.0, 10.4, 10.6], "bonds_at_the_saddle": "O–H 1.19 Å, O–H 1.26 Å", "log10_prefactor": 12.7}, {"step": "HCOOH* → HCOO* + H*", "values": "as above"}, {"step": "HCOOH* → HCOOH(g)", "rev-vdW-DF2": [0.74, 0.74, 9.0, 10.2, 11.1], "r²SCAN+rVV10": [0.93, 0.93, 6.9, 8.5, 9.6], "optB88-vdW": [0.77, 0.77, 8.6, 9.9, 10.8], "RPBE": [0.09, 0.09, 13.0, 13.1, 13.1], "log10_prefactor": 16.7}], "acac*": [{"step": "acac* + HCOOH* → Hacac* + HCOO*", "values": "as above"}, {"step": "acac* → CH3C(O)CHC(CH2)O* + H*", "values": "as above"}], "cod*": [{"step": "cod* → cyclo[CH2CH2CHCHCH2CHCHCH]* + H*", "rev-vdW-DF2": [-0.63, 0.23, 11.5, 11.7, 11.9], "r²SCAN+rVV10": [-0.7, 0.22, 11.5, 11.7, 11.9], "optB88-vdW": [-0.54, 0.31, 10.6, 11.0, 11.3], "RPBE": [-0.46, 0.35, 10.1, 10.6, 11.0], "bonds_at_the_saddle": "C–H 1.33 Å", "log10_prefactor": 13.7}, {"step": "cod* → cod(g)", "rev-vdW-DF2": [2.06, 2.06, -3.5, 0.4, 3.1], "r²SCAN+rVV10": [2.57, 2.57, -9.0, -4.1, -0.8], "optB88-vdW": [1.95, 1.95, -2.3, 1.3, 3.9], "RPBE": [-0.06, 0.0, 13.0, 13.1, 13.1], "log10_prefactor": 18.5}]}, "the_precursor_alone": {"about": "One dose and purge of the precursor on the clean face at 400 °C, in rev-vdW-DF2's simulation.", "gases_given_off_less_taken_up_per_nm2": {"H2(g)": 11, "CO(g)": 3.3, "Rh(acac)(cod)(g)": -1.7}, "left_on_each_nm2": {"CCHCHC*": 2.9, "CCHCHCHC*": 1.4}, "one_of_its_routes": "Rh(acac)(cod)(g) → Rh(s) + CCHCHCHC* + 3/2 CCHCHC* + 2 CO(g) + 13/2 H2(g)", "steps": [{"step": "Rh(acac)(cod)(g) → Rh(acac)(cod)*", "values": "as above"}, {"step": "Rh(acac)(cod)* → Rh(cod)* + acac*", "values": "as above"}, {"step": "Rh(cod)* → Rh(cyclo[CH2CH2CHCHCH2CHCHCH])* + H*", "values": "as above"}, {"step": "Rh(cyclo[CH2CH2CHCHCH2CHCHCH])* → Rh* + cyclo[CH2CH2CHCHCH2CHCHCH]*", "values": "as above"}, {"step": "cyclo[CH2CH2CHCHCH2CHCHCH]* → cyclo[CH2CHCHCHCH2CHCHCH]* + H*", "values": "as above"}, {"step": "cyclo[CH2CHCHCHCH2CHCHCH]* → cyclo[CCHCH2CHCHCHCH2CH]* + H*", "values": "as above"}, {"step": "cyclo[CCHCH2CHCHCHCH2CH]* → cyclo[CCCH2CHCHCHCH2CH]* + H*", "values": "as above"}, {"step": "cyclo[CCCH2CHCHCHCH2CH]* → cyclo[CCCH2CHCHCCH2CH]* + H*", "values": "as above"}, {"step": "cyclo[CCCH2CHCHCCH2CH]* → cyclo[CCCH2CHCHCCHCH]* + H*", "values": "as above"}, {"step": "cyclo[CCCH2CHCHCCHCH]* → cyclo[CCCHCHCCHCHCH]* + H*", "values": "as above"}, {"step": "cyclo[CCCHCHCCHCHCH]* → CCHCHCHCCHCHC*", "values": "as above"}, {"step": "acac* → CH3C(O)CHC(CH2)O* + H*", "values": "as above"}, {"step": "CH3C(O)CHC(CH2)O* → CH2C(O)CHC(CH2)O* + H*", "values": "as above"}, {"step": "CH2C(O)CHC(CH2)O* → CH2C(O)CHC(CH)O* + H*", "values": "as above"}, {"step": "CH2C(O)CHC(CH)O* → CH2C(O)CHCO* + CH*", "values": "as above"}, {"step": "CCHCHCHCCHCHC* → CCHCHCHC* + CHCHC*", "values": "as above"}, {"step": "CH2C(O)CHCO* → CH2C(CH)O* + CO*", "values": "as above"}, {"step": "CH2C(CH)O* → CH2C(C)O* + H*", "values": "as above"}, {"step": "CH2C(C)O* → CH2CO* + C*", "values": "as above"}, {"step": "CH2CO* → CHCO* + H*", "values": "as above"}, {"step": "CHCO* → CO* + CH*", "values": "as above"}, {"step": "CO* → CO(g)", "times": "2", "values": "as above"}, {"step": "2 CH* → C2H2*", "times": "1/2", "values": "as above"}, {"step": "C2H2* → CHC* + H*", "times": "1/2", "values": "as above"}, {"step": "CHC* + CH* → CHCHC*", "times": "1/2", "values": "as above"}, {"step": "CHCHC* + CH* → CHCHCHC*", "times": "1/2", "values": "as above"}, {"step": "CHCHCHC* → CCHCHC* + H*", "times": "1/2", "values": "as above"}, {"step": "CHCHC* + C* → CCHCHC*", "values": "as above"}, {"step": "2 H* → H2*, with no saddle by assumption", "times": "13/2", "values": "as above"}, {"step": "H2* → H2(g)", "times": "13/2", "values": "as above"}, {"step": "Rh* → Rh(s)", "values": "as above"}]}, "by_thermodynamics": {"about": "Each reactant's most favourable overall reaction by itself or with the film, whatever its rate, among the calculated solids and this network's gases, by rev-vdW-DF2's free energy at 300 °C.", "Rh(acac)(cod)": {"reaction": "Rh(acac)(cod)(g) → Rh(s) + 29/4 C(s) + CO2(g) + 19/4 CH4(g)", "electronic energy, and free energy at 200, 300 and 400 °C with each gas at 1 bar, in eV": {"rev-vdW-DF2": [-4.42, -7.87, -8.51, -9.13], "r²SCAN+rVV10": [-4.42, -7.87, -8.51, -9.14], "optB88-vdW": [-4.48, -7.93, -8.57, -9.19], "RPBE": [-4.36, -7.81, -8.45, -9.07]}, "agreement": "The functionals agree on the sign at 300 °C, where they differ by up to 0.12 eV, or 1% of its mean size."}, "HCOOH": {"reaction": "HCOOH(g) → 3/4 CO2(g) + 1/4 CH4(g) + 1/2 H2O(g)", "electronic energy, and free energy at 200, 300 and 400 °C with each gas at 1 bar, in eV": {"rev-vdW-DF2": [-0.48, -0.78, -0.84, -0.9], "r²SCAN+rVV10": [-0.51, -0.81, -0.87, -0.93], "optB88-vdW": [-0.5, -0.8, -0.86, -0.92], "RPBE": [-0.62, -0.92, -0.98, -1.04]}, "agreement": "The functionals agree on the sign at 300 °C, where they differ by up to 0.14 eV, or 16% of its mean size."}}, "decomposition_in_the_gas": {"method": "Single points in Gaussian bases in our DFT code, on PBE0-D3(BJ) structures, for the single steps that a search with the learned potential OrbMol-v2 found likeliest. Saddles have transition-state theory's rates, and bonds that break without one a ceiling, from rejoining at every collision. The rates are for 10 Pa of the vapour in 100 Pa of N2, and are forward ones alone, so less is lost where the products rejoin. Surfaces, chains and routes of several steps aren't counted, and can be far faster. Against 5 measured rates of silanes' and aluminium alkyls' eliminations at high pressure, the rates were off by a mean factor of 18.1 in ωB97M-V, 19.8 in PBE0-D3(BJ) and 86.0 in r²SCAN-D4. As free-energy barriers, in ωB97M-V, 8 differences between them of over 0.2 eV (0.68 on average) were 29% off, and 100% had the right sign. So ωB97M-V missed our pass mark (tenfold, with differences under 50% off and 85% right in sign). No transition metal's rate was checked, nor the slowing at low pressure. These rates aren't in the simulation.", "Rh(acac)(cod)": {"fastest_at_400_°C": "Rh(acac)(cod) → Rh(CH3)(cod) + CH3C(O)CHCO", "doubts": ["A cyclic diene can pass its hydrogens to the metal and on to another ligand, or lose them as H2, in several steps, which the total lacks."], "log10 of a ceiling on the calculated channels' forward rate per second at 200, 300 and 400 °C": {"ωB97M-V": [-12.1, -6.2, -2.0], "PBE0-D3(BJ)": [-12.2, -6.2, -2.1], "r²SCAN-D4": [-12.0, -6.1, -1.9], "ωB97M(2)": [-13.1, -7.0, -2.7], "CCSD(T)": [-12.6, -6.6, -2.4]}}, "HCOOH": {"fastest_at_400_°C": "HCOOH → H2O + CO", "log10 of the calculated channels' forward rate per second at 200, 300 and 400 °C": {"ωB97M-V": [-18.4, -13.1, -9.4], "PBE0-D3(BJ)": [-18.0, -12.8, -9.1], "r²SCAN-D4": [-16.7, -11.7, -8.2], "ωB97M(2)": [-18.3, -13.0, -9.3], "CCSD(T)": [-18.4, -13.1, -9.3]}}}}, "simulated_growth": {"about": "Simulated every 25 °C. Growth is the metal's atoms a nm² in the last cycle, and counts from 0.15. It's unlimited, as in chemical vapour deposition, if it's over 30 or if a dose of the precursor by itself still deposits over a quarter as much after 200 to 1,900 s of it, on the shared steps, which lack any traps or routes that this cycle's add. That deposit may then still be changing, by tenfold or more. What one reactant deposits otherwise is named at about that share, and etching is a net loss of the metal. Such rates assume an endless supply of gas. Self-limited growth needn't be saturated, since the cycle may clear the residues that stop a reactant by itself. A window is where growth is self-limited, the metal's share of the deposit is within 9 at.% of the film's, the precursor doesn't go on depositing with its residues, and no foreign solid is named. One is named only if it's favoured at the end of every dose (in unlimited growth, of the precursor's), among the elements and the incomplete set of compounds, nearly all binary, that were calculated. The face also has to hold over one atom a nm² of each of its foreign elements, even if only in whole ligands, so a solid may be favoured within a window too. Of several, the one that gains most for each of its atoms is named, though another may be more stable. Wherever growth passed those tests as self-limited, up to five cycles were also run with the precursor's dose 100 times as long, and likewise with that of any co-reactant with Al or Zn. The precursor's part of a deposit is its metal, and that co-reactant's is all the rest. Unless that part was then under 4.5 atoms a nm², or under 7.5 times the usual growth, whole runs followed with the dose 10 and 100 times as long, and one that swings gives its mean. A rise from one length to the next is steep if each usual dose's length adds over 0.15 atoms a nm², and over a quarter of the usual growth. Growth doesn't count as self-limited where that part passes 45 atoms a nm² (80 for the precursor on a metal, with a co-reactant of Si or B, or with one of Al or Zn where the precursor alone deposits under 0.15) with or after a steep rise, even if it then levels off. Where the hundredfold dose gave under 45, but over 13.5 and over 22.5 times the usual growth, a dose 1,000 times as long was run too, which counts only if its own rise is steep. All those runs start from the clean face, which a longer dose can poison sooner, so a rise can be missed. The amounts are given up to 400 °C, and not for the further runs. All four functionals put every checked deposition from a halide, a carbonyl or RuO4 too far uphill, by about half of its enthalpy's mean size, so a lack of growth, or etching, may be false even where they agree.", "doubt": "The precursor's carbon has no sink in the model's main runs, so any that stays shuts the face, and limits the growth by assumption. A lack of deposition by the precursor alone, or a window's upper end, is therefore no sign that it's stable. In the other limit, if its carbon can also become graphite with no barrier, which may be too easy, the precursor alone first goes on depositing at 375 °C in rev-vdW-DF2. Only bare C atoms and chains become graphite, so any other fragments can jam the face, and delay that by over 100 K.", "rev-vdW-DF2": {"outcomes": {"50 to 400 °C": "no growth of Rh, with solid C favoured", "425 °C": "self-limited growth, with solid C favoured", "450 to 650 °C": "self-limited growth"}, "°C": [100, 150, 200, 250, 300, 350, 400], "Rh in a cycle": [0, 0, 0, 0, 0, 0, 0.12], "Rh from the precursor alone, with no sink for its carbon": [0, 0, 0, 0, 0, 0, 0], "Rh from the precursor alone, if its residues can form solids, and its carbon graphite, with no barrier": [0, 0, 0, 0, 0, 0, 2.6], "C left in broken ligands by its first dose": [12, 18, 19, 18, 18, 18, 18], "at_400_°C_where_the_cycles_give_no_growth": {"left_on_each_nm2": {"CCHCHC*": 2.0, "CCHCHCHC*": 1.7, "O*": 1.0, "C*": 0.39}, "most_limiting_step": "CH* + O* → HCO*, in the dose and purge of HCOOH. Its barrier on the bare face is 1.68 eV. Made ten times faster both ways, it raises the growth a few cycles later from 0.12 to 1.1, the most of 53 tried that pile up no residue. Over the last 20 of 200 more cycles the mean growth is 1.1 with that haste, and 0.12 without."}}, "r²SCAN+rVV10": {"outcomes": {"50 to 450 °C": "no growth of Rh, with solid C favoured", "475 °C": "self-limited growth, with solid C favoured", "500 to 650 °C": "self-limited growth"}, "°C": [100, 150, 200, 250, 300, 350, 400], "Rh in a cycle": [0, 0, 0, 0, 0, 0, 0], "Rh from the precursor alone, with no sink for its carbon": [0, 0, 0, 0, 0, 0, 0], "Rh from the precursor alone, if its residues can form solids, and its carbon graphite, with no barrier": [0.0059, 0, 0, 0, 0, 0, 2.4], "C left in broken ligands by its first dose": [17, 18, 18, 18, 18, 18, 18], "at_400_°C_where_the_cycles_give_no_growth": {"left_on_each_nm2": {"CCHCHCHC*": 2.5, "CCHCHC*": 1.6, "O*": 1.4}}}, "optB88-vdW": {"outcomes": {"50 to 375 °C": "no growth of Rh, with solid C favoured", "400 to 425 °C": "self-limited growth, with solid C favoured", "450 to 650 °C": "self-limited growth"}, "°C": [100, 150, 200, 250, 300, 350, 400], "Rh in a cycle": [0, 0, 0, 0, 0, 0, 0.63], "Rh from the precursor alone, with no sink for its carbon": [0.018, 0, 0, 0, 0, 0, 0], "Rh from the precursor alone, if its residues can form solids, and its carbon graphite, with no barrier": [0.021, 0, 0, 0, 0, 0, 0], "C left in broken ligands by its first dose": [14, 17, 22, 21, 20, 20, 19], "at_375_°C_where_the_cycles_give_no_growth": {"left_on_each_nm2": {"CCHCHCHC*": 3.0, "O*": 2.5, "CCHCHC*": 0.69, "C*": 0.18}, "most_limiting_step": "CO* → CO(g), in the dose and purge of HCOOH. Its barrier on the bare face is 2.00 eV. Made ten times faster both ways, it raises the growth a few cycles later from 0.062 to 0.23, the most of 53 tried that pile up no residue. Over the last 20 of 200 more cycles the mean growth is 0.28 with that haste, and 0.062 without."}}, "RPBE": {"outcomes": {"50 to 650 °C": "no growth of Rh"}, "°C": [100, 150, 200, 250, 300, 350, 400], "Rh in a cycle": [0, 0, 0, 0, 0, 0, 0], "Rh from the precursor alone, with no sink for its carbon": [0, 0, 0, 0, 0, 0, 0], "Rh from the precursor alone, if its residues can form solids, and its carbon graphite, with no barrier": [0, 0, 0, 0, 0, 0, 0], "C left in broken ligands by its first dose": [0, 0, 0, 0, 0, 0, 0], "at_400_°C_where_the_cycles_give_no_growth": {"left_on_each_nm2": {"O*": 1.8}, "most_limiting_step": "Rh(acac)(cod)* → Rh(cod)* + acac*, in the dose and purge of Rh(acac)(cod). Its barrier on the bare face is 0.08 eV. Made ten times faster both ways, it raises the growth a few cycles later from 1.2e-06 to 2.1e-06, the most of 41 tried that pile up no residue. Over the last 20 of 200 more cycles the mean growth is 2.3e-06 with that haste, and 1.2e-06 without."}}, "rev-vdW-DF2, if every adsorbate crowds every other": {"50 to 400 °C": "no growth of Rh, with solid C favoured", "425 °C": "self-limited growth, with solid C favoured", "450 to 650 °C": "self-limited growth"}}, "one_simulated_cycle": {"about": "Cycle 7 of rev-vdW-DF2's simulation at 425 °C, on each nm². Only the largest amounts are given.", "doses": [{"dose": "Rh(acac)(cod)", "gases_given_off_less_taken_up": {"H2(g)": 5.7, "CO(g)": 2.0, "Rh(acac)(cod)(g)": -0.99, "CH2CO(g)": 0.0061}, "left_after_its_purge": {"CCHCHC*": 3.4, "CCHCHCHC*": 0.93}}, {"dose": "HCOOH", "gases_given_off_less_taken_up": {"HCOOH(g)": -780000, "H2(g)": 770000, "CO2(g)": 770000, "CO(g)": 11000, "H2O(g)": 11000, "CH4(g)": 0.019, "C2H4(g)": 0.0082}, "left_after_its_purge": {"C*": 3.1, "CCHCHC*": 0.77, "CCHCHCHC*": 0.18}}]}, "simulated_window_up_to_400_°C": {"rev-vdW-DF2": "none", "r²SCAN+rVV10": "none", "optB88-vdW": "none", "RPBE": "none", "agreement": "No functional has one.", "rev-vdW-DF2, if every adsorbate crowds every other": "none", "self-limited growth, without the window's other conditions": {"rev-vdW-DF2": "none", "r²SCAN+rVV10": "none", "optB88-vdW": "400 °C", "RPBE": "none"}}}